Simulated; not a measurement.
{"formula": "Ba2Cu2ZrSe5", "space_group": "C2/m", "property": "band gap", "method": {"name": "HSE06, without phonons or spin–orbit coupling, but for the values that name the coupling", "program": "dft", "known_error": "In our tests on nine compounds of Cu with an early transition metal, HSE06 was usually too wide, by 0.3 eV on average, and in two such oxides of Ag it was within 0.25."}, "notes": ["The change that spin–orbit coupling makes to the gap is from HSE06 made self-consistent with it.", "Coordinates of k are in the reciprocal axes of the conventional cell."], "structure": {"cell": {"a": 14.056, "b": 4.104, "c": 9.487, "beta": 115.69}, "sites": [["Ba", "4i", 0.1762, 0, 0.7016], ["Cu", "4i", 0.4505, 0, 0.7167], ["Zr", "2a", 0, 0, 0], ["Se", "2d", 0, 0.5, 0.5], ["Se", "4i", 0.1459, 0, 0.3031], ["Se", "4i", 0.3852, 0, 0.0521]], "relaxed_in": "r²SCAN+rVV10", "starting_structure": "a calculated one, made by putting other elements into a structure from the Materials Project or the Crystallography Open Database and relaxing it with the learned potential PET-OMat"}, "values": {"band_gap_eV": 0.64, "gap_type": "indirect", "valence_top_at": "Γ", "conduction_bottom_at": "zone-boundary point k = (1, 0, 0)", "least_direct_gap_eV": 0.86, "least_direct_gap_at": "Γ", "band_gap_with_spin_orbit_eV": 0.54, "least_direct_gap_with_spin_orbit_eV": 0.77}, "ground_state": {"method": "r²SCAN+rVV10", "program": "dft", "energy_above_hull_meV_per_atom": 0, "band_gap_eV": 0.13, "magnetic_order": "none"}, "run_times": {"this_property": ["HSE06 single point with band energies, 4 runs (10 atoms): from 23 s (30 k-points, bands at 4 k-points) to 56 s (81 k-points, bands at 5 k-points) on 16 vCPUs (AMD EPYC), summing to 2.5 min.", "HSE06 single point, 2 runs (10 atoms): 45 s (30 k-points) and 3.1 min (81 k-points) on 16 vCPUs (AMD EPYC).", "r²SCAN+SOC single point with band energies (10 atoms, 54 k-points, with a search for the band edges over many further k-points): 26 s on 16 vCPUs (AMD EPYC).", "HSE06+SOC single point with band energies, 2 runs (10 atoms, 30 k-points): 1.8 min (bands at 1 k-point) and 1.9 min (bands at 5 k-points) on 32 vCPUs (AMD EPYC).", "r²SCAN single point, 2 runs (10 atoms): 8 s (48 k-points) and 23 s (189 k-points) on 4 vCPUs (AMD EPYC).", "r²SCAN single point with band energies (10 atoms, 108 k-points, bands at 141 k-points): 10 s on 16 vCPUs (AMD EPYC).", "r²SCAN single point with band energies (10 atoms, 108 k-points, bands at 10 k-points): 16 s on 4 vCPUs (AMD EPYC).", "Together these used 3.9 vCPU-hours."]}}